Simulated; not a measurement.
{"material": "monolayer GaS on NiSi₂(111)", "family": "contacts to monolayer semiconductors", "design": {"channel": "GaS", "contact": "NiSi2", "face": null}, "system": "monolayer GaS on NiSi₂(111)", "channel": "GaS", "contact": "NiSi₂", "contact_structure": "fluorite", "contact_face": "(111)", "method": "One unstrained sheet on a slab of the contact, relaxed in r²SCAN+rVV10 by our DFT code, with 0.1 eV of Gaussian smearing, from a structure that the learned potential PET-MAD had chosen and relaxed. The free sheet's HSE06 band edges, with spin–orbit shifts from r²SCAN in VASP, are placed by the electrostatic potential at the sheet's innermost atoms. The values are the cells' weighted mean.", "check_against_measurements": {"summary": "Against published spectra of 18 monolayers on clean conductors (such as those of Bruix et al.), hole barriers were 0.20 eV off (root mean square, and 0.64 at worst), and the change from one channel to another 0.13 eV off, while three monolayer transistors' electron barriers (Xing et al. and Liu et al.) were 0.16 to 0.63 eV under the calculated ones. The change from one contact to another is much less sure: in those spectra it was 0.23 eV off, no better than predicting no change (0.20), and in devices, mostly of thicker flakes that were calculated as one sheet, it was 0.34 eV off against 0.42, a gain that rests on one laboratory's series, with only 5 of 14 large calculated changes measured at half their size or more. One more measured contact gave no result, as its relaxation didn't settle. A later comparison, with one spectrum each of MoSSe, WSSe, PtTe₂, phosphorene, arsenene and PbI₂ (such as that of Sakano et al.), was worse: their hole barriers were 0.38 eV off (0.73 for phosphorene), and a change of channel 0.41 eV, against 0.73 for predicting none. Beyond those, only the dichalcogenides of Mo and W, PtSe₂, InSe and GaSe were compared. The other properties, the metallic compounds and most of the other contacts weren't.", "properties": {"electron barrier": {"bar": "missed, with an error of 0.23 eV in a change of contact in spectra, against 0.20 for predicting no change, though it met the bar in devices and, over all the spectra, for a change of channel", "least_change_taken_as_resolved": "0.45 eV"}, "hole barrier": {"bar": "missed, with an error of 0.23 eV in a change of contact in spectra, against 0.20 for predicting no change, though it met the bar in devices and, over all the spectra, for a change of channel", "least_change_taken_as_resolved": "0.45 eV"}}, "failed": {"a barrier's change between two contacts, against spectra": "an error in a change of 0.23 eV, against a bar of 0.40 and 0.20 for predicting no change, though it beat that against devices"}}, "limits": "This is an ideal, clean and static contact to an undoped sheet, unlike a metal that is evaporated straight onto one. The free sheet's edges are moved rigidly, which leaves out the contact's screening of the gap and the mixing of their states. Barriers read from transistors can be far lower. Only pure Fe, Co and Ni have spin, and no charge density wave is looked for, though a contact's free top layer can relax into one. The sheet can shift one thin slab's work function by up to about 0.3 eV.", "definitions": "The electron barrier is the sheet's conduction edge less the Fermi level, and the hole barrier the Fermi level less its valence edge. The spacing is between the two facing planes of atoms. The work of separation parts the two without letting either relax.", "free_sheet": {"structure": "GaSe type", "lattice_A": [3.576, 3.576], "ionisation_energy_eV": 6.808, "electron_affinity_eV": 3.534}, "values": {"electron_barrier_eV": 0.908, "hole_barrier_eV": 2.366, "work_function_of_slab_underside_eV": 4.531, "vacuum_level_change_on_adding_sheet_eV": -0.081, "rigid_work_of_separation_J_per_m2": 0.288, "spacing_between_outer_planes_A": 3.267}, "cells": [{"contact_thickness": "9 planes", "contact_strains": [-0.0208, -0.0208], "area_A2": 143.96, "weight": 0.5, "values": {"electron_barrier_eV": 0.889, "hole_barrier_eV": 2.385, "work_function_of_slab_underside_eV": 4.509, "vacuum_level_change_on_adding_sheet_eV": -0.08, "rigid_work_of_separation_J_per_m2": 0.285, "spacing_between_outer_planes_A": 3.279}, "largest_force_eV_per_A": 0.011, "structure_from_learned_potential": {"cell_A": [[-3.576, 12.387, 0.0], [-8.94, -9.291, 0.0], [0.0, 0.0, 29.784]], "symbols": ["Ga", "Ga", "S", "S", "Ga", "Ga", "S", "S", "Ga", "Ga", "S", "S", "Ga", "Ga", "S", "S", "Ga", "Ga", "S", "S", "Ga", "Ga", "S", "S", "Ga", "Ga", "S", "S", "Ga", "Ga", "S", "S", "Ga", "Ga", "S", "S", "Ga", "Ga", "S", "S", "Ga", "Ga", "S", "S", "Ga", "Ga", "S", "S", "Ga", "Ga", "S", "S", "Si", "Si", "Si", "Si", "Si", "Si", "Si", "Si", "Si", "Si", "Si", "Si", "Ni", "Ni", "Ni", "Ni", "Ni", "Ni", "Ni", "Ni", "Ni", "Ni", "Ni", "Ni", "Si", "Si", "Si", "Si", "Si", "Si", "Si", "Si", "Si", "Si", "Si", "Si", "Si", "Si", "Si", "Si", "Si", "Si", "Si", "Si", "Si", "Si", "Si", "Si", "Ni", "Ni", "Ni", "Ni", "Ni", "Ni", "Ni", "Ni", "Ni", "Ni", "Ni", "Ni", "Si", "Si", "Si", "Si", "Si", "Si", "Si", "Si", "Si", "Si", "Si", "Si", "Si", "Si", "Si", "Si", "Si", "Si", "Si", "Si", "Si", "Si", "Si", "Si", "Ni", "Ni", "Ni", "Ni", "Ni", "Ni", "Ni", "Ni", "Ni", "Ni", "Ni", "Ni", "Si", "Si", "Si", "Si", "Si", "Si", "Si", "Si", "Si", "Si", "Si", "Si"], "positions_A": [[-10.519, 4.113, 21.69], [-10.514, 4.117, 19.243], [-10.526, 6.175, 22.778], [-10.534, 6.183, 18.165], [-12.312, 7.214, 21.702], [-12.315, 7.22, 19.257], [-12.312, 9.279, 22.784], [-12.308, 9.286, 18.177], [-14.098, 10.311, 21.698], [-14.103, 10.309, 19.251], [-14.095, 12.379, 22.773], [-14.089, 12.38, 18.164], [-8.734, 7.205, 21.701], [-8.734, 7.202, 19.253], [-8.729, 9.271, 22.784], [-8.738, 9.269, 18.175], [-10.517, 10.307, 21.708], [-10.518, 10.309, 19.266], [-10.516, 12.378, 22.782], [-10.509, 12.369, 18.172], [-12.301, 13.406, 21.698], [-12.296, 13.406, 19.25], [-12.307, 15.473, 22.772], [-12.305, 15.467, 18.154], [-6.944, 10.303, 21.699], [-6.951, 10.301, 19.255], [-6.94, 12.371, 22.775], [-6.942, 12.365, 18.166], [-8.727, 13.406, 21.697], [-8.728, 13.413, 19.249], [-8.73, 15.472, 22.774], [-8.727, 15.468, 18.144], [-10.516, 16.499, 21.69], [-10.512, 16.499, 19.238], [-10.519, 18.561, 22.776], [-10.532, 18.559, 18.147], [-3.368, 10.306, 21.691], [-3.369, 10.303, 19.245], [-3.369, 12.372, 22.766], [-3.373, 12.374, 18.165], [-5.158, 13.407, 21.693], [-5.164, 13.414, 19.246], [-5.163, 15.47, 22.774], [-5.158, 15.48, 18.16], [-6.947, 16.505, 21.688], [-6.951, 16.509, 19.235], [-6.947, 18.568, 22.774], [-6.947, 18.576, 18.147], [-8.735, 19.592, 21.689], [-8.741, 19.586, 19.237], [-8.728, 21.658, 22.77], [-8.737, 21.659, 18.165], [0.009, -0.002, 14.813], [-1.785, 6.189, 14.83], [-2.677, 2.577, 14.841], [-3.569, -1.031, 14.825], [-4.46, -4.645, 14.828], [-4.464, 8.774, 14.834], [-5.358, 5.162, 14.841], [-6.256, 1.552, 14.832], [-7.147, -2.065, 14.824], [-8.04, -5.682, 14.828], [-8.935, 4.128, 14.834], [-9.832, 0.517, 14.825], [-4.171, 1.032, 14.047], [-5.949, 7.226, 14.045], [-6.853, 3.614, 14.046], [-7.751, -0.0, 14.046], [-8.637, -3.622, 14.045], [-5.058, -2.579, 14.045], [-5.95, -6.197, 14.048], [-10.428, 2.578, 14.048], [-11.322, -1.037, 14.048], [-3.274, 4.636, 14.046], [-9.529, -7.236, 14.049], [-1.482, -1.548, 14.05], [-2.087, 0.516, 13.281], [-3.868, 6.702, 13.283], [-4.767, 3.096, 13.284], [-5.663, -0.515, 13.285], [-6.549, -4.131, 13.286], [-2.974, -3.098, 13.283], [-7.441, 5.678, 13.284], [-8.34, 2.065, 13.283], [-9.235, -1.555, 13.285], [-1.189, 4.122, 13.285], [-7.442, -7.741, 13.28], [-11.916, 1.026, 13.279], [-10.43, 2.581, 11.736], [-8.642, -3.613, 11.736], [-0.596, 2.065, 11.736], [-1.49, -1.548, 11.736], [-5.96, 7.226, 11.736], [-2.384, 8.258, 11.736], [-3.278, 4.645, 11.736], [-4.172, 1.032, 11.736], [-5.066, -2.581, 11.736], [-5.96, -6.194, 11.736], [-6.854, 3.613, 11.736], [-7.748, 0.0, 11.736], [-2.086, 0.516, 10.924], [-3.874, 6.71, 10.924], [-4.768, 3.097, 10.924], [-5.662, -0.516, 10.924], [-6.556, -4.129, 10.924], [-2.98, -3.097, 10.924], [-7.45, 5.678, 10.924], [-8.344, 2.065, 10.924], [-9.238, -1.548, 10.924], [-1.192, 4.129, 10.924], [-7.45, -7.742, 10.924], [-11.92, 1.032, 10.924], [0.0, 0.0, 10.103], [-1.788, 6.194, 10.103], [-2.682, 2.581, 10.103], [-3.576, -1.032, 10.103], [-4.47, -4.645, 10.103], [-4.47, 8.774, 10.103], [-5.364, 5.161, 10.103], [-6.258, 1.548, 10.103], [-7.152, -2.065, 10.103], [-8.046, -5.678, 10.103], [-8.94, 4.129, 10.103], [-9.834, 0.516, 10.103], [-8.344, 2.065, 8.555], [-6.556, -4.129, 8.555], [-11.026, 4.645, 8.555], [-2.98, 10.323, 8.555], [-3.874, 6.71, 8.555], [-9.238, -1.548, 8.555], [-1.192, 4.129, 8.555], [-2.086, 0.516, 8.555], [-2.98, -3.097, 8.555], [-7.45, 5.678, 8.555], [-4.768, 3.097, 8.555], [-5.662, -0.516, 8.555], [0.0, 0.0, 7.789], [-1.788, 6.194, 7.789], [-2.682, 2.581, 7.789], [-3.576, -1.032, 7.789], [-4.47, -4.645, 7.789], [-4.47, 8.774, 7.789], [-5.364, 5.161, 7.789], [-6.258, 1.548, 7.789], [-7.152, -2.065, 7.789], [-8.046, -5.678, 7.789], [-8.94, 4.129, 7.789], [-9.834, 0.516, 7.789], [-10.43, 2.581, 7.0], [-8.642, -3.613, 7.0], [-0.596, 2.065, 7.0], [-1.49, -1.548, 7.0], [-5.96, 7.226, 7.0], [-2.384, 8.258, 7.0], [-3.278, 4.645, 7.0], [-4.172, 1.032, 7.0], [-5.066, -2.581, 7.0], [-5.96, -6.194, 7.0], [-6.854, 3.613, 7.0], [-7.748, 0.0, 7.0]]}, "structure_after_dft": {"cell_A": [[-3.576, 12.387, 0.0], [-8.94, -9.291, 0.0], [0.0, 0.0, 29.784]], "symbols": ["Ga", "Ga", "S", "S", "Ga", "Ga", "S", "S", "Ga", "Ga", "S", "S", "Ga", "Ga", "S", "S", "Ga", "Ga", "S", "S", "Ga", "Ga", "S", "S", "Ga", "Ga", "S", "S", "Ga", "Ga", "S", "S", "Ga", "Ga", "S", "S", "Ga", "Ga", "S", "S", "Ga", "Ga", "S", "S", "Ga", "Ga", "S", "S", "Ga", "Ga", "S", "S", "Si", "Si", "Si", "Si", "Si", "Si", "Si", "Si", "Si", "Si", "Si", "Si", "Ni", "Ni", "Ni", "Ni", "Ni", "Ni", "Ni", "Ni", "Ni", "Ni", "Ni", "Ni", "Si", "Si", "Si", "Si", "Si", "Si", "Si", "Si", "Si", "Si", "Si", "Si", "Si", "Si", "Si", "Si", "Si", "Si", "Si", "Si", "Si", "Si", "Si", "Si", "Ni", "Ni", "Ni", "Ni", "Ni", "Ni", "Ni", "Ni", "Ni", "Ni", "Ni", "Ni", "Si", "Si", "Si", "Si", "Si", "Si", "Si", "Si", "Si", "Si", "Si", "Si", "Si", "Si", "Si", "Si", "Si", "Si", "Si", "Si", "Si", "Si", "Si", "Si", "Ni", "Ni", "Ni", "Ni", "Ni", "Ni", "Ni", "Ni", "Ni", "Ni", "Ni", "Ni", "Si", "Si", "Si", "Si", "Si", "Si", "Si", "Si", "Si", "Si", "Si", "Si"], "positions_A": [[-10.5, 4.124, 21.583], [-10.495, 4.126, 19.147], [-10.505, 6.186, 22.662], [-10.509, 6.192, 18.079], [-12.293, 7.226, 21.592], [-12.293, 7.231, 19.156], [-12.298, 9.29, 22.669], [-12.291, 9.295, 18.082], [-14.083, 10.32, 21.583], [-14.088, 10.314, 19.148], [-14.081, 12.386, 22.655], [-14.079, 12.384, 18.077], [-8.716, 7.22, 21.589], [-8.715, 7.219, 19.153], [-8.714, 9.283, 22.669], [-8.724, 9.284, 18.082], [-10.504, 10.32, 21.601], [-10.504, 10.319, 19.167], [-10.498, 12.39, 22.663], [-10.495, 12.376, 18.075], [-12.287, 13.413, 21.583], [-12.282, 13.41, 19.147], [-12.285, 15.48, 22.65], [-12.29, 15.471, 18.062], [-6.932, 10.32, 21.59], [-6.938, 10.32, 19.153], [-6.926, 12.388, 22.655], [-6.922, 12.383, 18.069], [-8.713, 13.42, 21.576], [-8.711, 13.424, 19.138], [-8.714, 15.485, 22.646], [-8.709, 15.479, 18.038], [-10.501, 16.51, 21.564], [-10.495, 16.509, 19.123], [-10.503, 18.569, 22.651], [-10.517, 18.572, 18.049], [-3.355, 10.318, 21.582], [-3.36, 10.314, 19.144], [-3.353, 12.384, 22.652], [-3.352, 12.386, 18.075], [-5.139, 13.423, 21.58], [-5.143, 13.431, 19.142], [-5.147, 15.486, 22.654], [-5.136, 15.495, 18.06], [-6.93, 16.518, 21.566], [-6.933, 16.521, 19.126], [-6.935, 18.578, 22.649], [-6.934, 18.588, 18.05], [-8.723, 19.608, 21.571], [-8.729, 19.601, 19.131], [-8.717, 21.67, 22.653], [-8.728, 21.673, 18.067], [0.001, 0.0, 14.778], [-1.786, 6.19, 14.791], [-2.684, 2.575, 14.787], [-3.572, -1.032, 14.784], [-4.462, -4.642, 14.792], [-4.461, 8.776, 14.782], [-5.359, 5.163, 14.795], [-6.262, 1.555, 14.792], [-7.151, -2.062, 14.795], [-8.047, -5.68, 14.786], [-8.94, 4.136, 14.786], [-9.834, 0.522, 14.782], [-4.175, 1.033, 14.066], [-5.95, 7.231, 14.067], [-6.855, 3.62, 14.068], [-7.754, 0.005, 14.063], [-8.64, -3.617, 14.061], [-5.061, -2.576, 14.061], [-5.955, -6.191, 14.064], [-10.431, 2.585, 14.069], [-11.321, -1.032, 14.067], [-3.276, 4.64, 14.067], [-9.535, -7.232, 14.067], [-1.485, -1.546, 14.069], [-2.09, 0.516, 13.329], [-3.867, 6.705, 13.332], [-4.771, 3.098, 13.332], [-5.667, -0.514, 13.335], [-6.552, -4.125, 13.336], [-2.977, -3.095, 13.332], [-7.444, 5.685, 13.333], [-8.343, 2.07, 13.331], [-9.234, -1.552, 13.334], [-1.19, 4.126, 13.333], [-7.446, -7.737, 13.33], [-11.916, 1.032, 13.328], [-10.43, 2.581, 11.776], [-8.642, -3.613, 11.776], [-0.596, 2.065, 11.776], [-1.49, -1.548, 11.776], [-5.96, 7.226, 11.776], [-2.384, 8.258, 11.776], [-3.278, 4.645, 11.776], [-4.172, 1.032, 11.776], [-5.066, -2.581, 11.776], [-5.96, -6.194, 11.776], [-6.854, 3.613, 11.776], [-7.748, 0.0, 11.776], [-2.086, 0.516, 10.971], [-3.874, 6.71, 10.971], [-4.768, 3.097, 10.971], [-5.662, -0.516, 10.971], [-6.556, -4.129, 10.971], [-2.98, -3.097, 10.971], [-7.45, 5.678, 10.971], [-8.344, 2.065, 10.971], [-9.238, -1.548, 10.971], [-1.192, 4.129, 10.971], [-7.45, -7.742, 10.971], [-11.92, 1.032, 10.971], [0.0, 0.0, 10.174], [-1.788, 6.194, 10.174], [-2.682, 2.581, 10.174], [-3.576, -1.032, 10.174], [-4.47, -4.645, 10.174], [-4.47, 8.774, 10.174], [-5.364, 5.161, 10.174], [-6.258, 1.548, 10.174], [-7.152, -2.065, 10.174], [-8.046, -5.678, 10.174], [-8.94, 4.129, 10.174], [-9.834, 0.516, 10.174], [-8.344, 2.065, 8.617], [-6.556, -4.129, 8.617], [-11.026, 4.645, 8.617], [-2.98, 10.323, 8.617], [-3.874, 6.71, 8.617], [-9.238, -1.548, 8.617], [-1.192, 4.129, 8.617], [-2.086, 0.516, 8.617], [-2.98, -3.097, 8.617], [-7.45, 5.678, 8.617], [-4.768, 3.097, 8.617], [-5.662, -0.516, 8.617], [0.0, 0.0, 7.878], [-1.788, 6.194, 7.878], [-2.682, 2.581, 7.878], [-3.576, -1.032, 7.878], [-4.47, -4.645, 7.878], [-4.47, 8.774, 7.878], [-5.364, 5.161, 7.878], [-6.258, 1.548, 7.878], [-7.152, -2.065, 7.878], [-8.046, -5.678, 7.878], [-8.94, 4.129, 7.878], [-9.834, 0.516, 7.878], [-10.43, 2.581, 7.168], [-8.642, -3.613, 7.168], [-0.596, 2.065, 7.168], [-1.49, -1.548, 7.168], [-5.96, 7.226, 7.168], [-2.384, 8.258, 7.168], [-3.278, 4.645, 7.168], [-4.172, 1.032, 7.168], [-5.066, -2.581, 7.168], [-5.96, -6.194, 7.168], [-6.854, 3.613, 7.168], [-7.748, 0.0, 7.168]]}}, {"contact_thickness": "12 planes", "contact_strains": [-0.0208, -0.0208], "area_A2": 143.96, "weight": 0.5, "values": {"electron_barrier_eV": 0.928, "hole_barrier_eV": 2.347, "work_function_of_slab_underside_eV": 4.552, "vacuum_level_change_on_adding_sheet_eV": -0.083, "rigid_work_of_separation_J_per_m2": 0.292, "spacing_between_outer_planes_A": 3.255}, "largest_force_eV_per_A": 0.01, "structure_from_learned_potential": {"cell_A": [[-3.576, 12.387, 0.0], [-8.94, -9.291, 0.0], [0.0, 0.0, 32.933]], "symbols": ["Ga", "Ga", "S", "S", "Ga", "Ga", "S", "S", "Ga", "Ga", "S", "S", "Ga", "Ga", "S", "S", "Ga", "Ga", "S", "S", "Ga", "Ga", "S", "S", "Ga", "Ga", "S", "S", "Ga", "Ga", "S", "S", "Ga", "Ga", "S", "S", "Ga", "Ga", "S", "S", "Ga", "Ga", "S", "S", "Ga", "Ga", "S", "S", "Ga", "Ga", "S", "S", "Si", "Si", "Si", "Si", "Si", "Si", "Si", "Si", "Si", "Si", "Si", "Si", "Ni", "Ni", "Ni", "Ni", "Ni", "Ni", "Ni", "Ni", "Ni", "Ni", "Ni", "Ni", "Si", "Si", "Si", "Si", "Si", "Si", "Si", "Si", "Si", "Si", "Si", "Si", "Si", "Si", "Si", "Si", "Si", "Si", "Si", "Si", "Si", "Si", "Si", "Si", "Ni", "Ni", "Ni", "Ni", "Ni", "Ni", "Ni", "Ni", "Ni", "Ni", "Ni", "Ni", "Si", "Si", "Si", "Si", "Si", "Si", "Si", "Si", "Si", "Si", "Si", "Si", "Si", "Si", "Si", "Si", "Si", "Si", "Si", "Si", "Si", "Si", "Si", "Si", "Ni", "Ni", "Ni", "Ni", "Ni", "Ni", "Ni", "Ni", "Ni", "Ni", "Ni", "Ni", "Si", "Si", "Si", "Si", "Si", "Si", "Si", "Si", "Si", "Si", "Si", "Si", "Si", "Si", "Si", "Si", "Si", "Si", "Si", "Si", "Si", "Si", "Si", "Si", "Ni", "Ni", "Ni", "Ni", "Ni", "Ni", "Ni", "Ni", "Ni", "Ni", "Ni", "Ni", "Si", "Si", "Si", "Si", "Si", "Si", "Si", "Si", "Si", "Si", "Si", "Si"], "positions_A": [[-18.22, -4.6, 24.854], [-18.224, -4.595, 22.408], [-18.219, -2.533, 25.932], [-18.212, -2.53, 21.321], [-20.006, -1.506, 24.846], [-20.008, -1.511, 22.398], [-20.004, 0.563, 25.92], [-20.0, 0.562, 21.316], [-21.793, 1.59, 24.845], [-21.795, 1.59, 22.399], [-21.797, 3.656, 25.92], [-21.8, 3.66, 21.319], [-16.424, -1.506, 24.854], [-16.424, -1.506, 22.41], [-16.426, 0.563, 25.928], [-16.417, 0.554, 21.312], [-18.211, 1.591, 24.843], [-18.204, 1.592, 22.395], [-18.218, 3.655, 25.924], [-18.222, 3.653, 21.304], [-20.006, 4.687, 24.846], [-20.002, 4.693, 22.399], [-20.011, 6.75, 25.932], [-20.016, 6.757, 21.319], [-14.637, 1.591, 24.843], [-14.637, 1.595, 22.394], [-14.641, 3.656, 25.921], [-14.643, 3.654, 21.301], [-16.43, 4.683, 24.841], [-16.429, 4.682, 22.392], [-16.429, 6.747, 25.926], [-16.443, 6.745, 21.31], [-18.219, 7.779, 24.855], [-18.222, 7.779, 22.409], [-18.213, 9.847, 25.933], [-18.217, 9.842, 21.323], [-11.069, 1.595, 24.843], [-11.075, 1.604, 22.395], [-11.072, 3.658, 25.925], [-11.069, 3.67, 21.308], [-12.856, 4.69, 24.839], [-12.861, 4.691, 22.389], [-12.854, 6.753, 25.924], [-12.857, 6.758, 21.3], [-14.643, 7.778, 24.843], [-14.65, 7.771, 22.395], [-14.639, 9.846, 25.921], [-14.644, 9.843, 21.318], [-16.429, 10.88, 24.849], [-16.434, 10.882, 22.401], [-16.428, 12.946, 25.925], [-16.426, 12.944, 21.307], [0.004, -0.004, 17.994], [-1.78, 6.194, 17.969], [-2.674, 2.581, 17.992], [-3.574, -1.03, 17.987], [-4.467, -4.644, 17.975], [-4.464, 8.775, 17.977], [-5.356, 5.161, 17.973], [-6.253, 1.546, 17.978], [-7.15, -2.065, 17.968], [-8.042, -5.679, 17.979], [-8.936, 4.125, 17.974], [-9.828, 0.513, 17.969], [-4.167, 1.032, 17.189], [-5.958, 7.227, 17.188], [-6.846, 3.608, 17.189], [-7.745, -0.004, 17.189], [-8.638, -3.615, 17.189], [-5.069, -2.581, 17.19], [-5.959, -6.201, 17.189], [-10.426, 2.57, 17.191], [-11.318, -1.034, 17.189], [-3.268, 4.646, 17.19], [-9.531, -7.232, 17.19], [-1.49, -1.55, 17.189], [-2.083, 0.514, 16.433], [-3.873, 6.709, 16.43], [-4.759, 3.096, 16.433], [-5.656, -0.516, 16.429], [-6.553, -4.136, 16.43], [-2.981, -3.096, 16.433], [-7.446, 5.674, 16.434], [-8.338, 2.064, 16.429], [-9.235, -1.552, 16.423], [-1.188, 4.122, 16.43], [-7.448, -7.75, 16.433], [-11.922, 1.032, 16.429], [-10.43, 2.581, 14.889], [-8.642, -3.613, 14.889], [-0.596, 2.065, 14.889], [-1.49, -1.548, 14.889], [-5.96, 7.226, 14.889], [-2.384, 8.258, 14.889], [-3.278, 4.645, 14.889], [-4.172, 1.032, 14.889], [-5.066, -2.581, 14.889], [-5.96, -6.194, 14.889], [-6.854, 3.613, 14.889], [-7.748, 0.0, 14.889], [-2.086, 0.516, 14.059], [-3.874, 6.71, 14.059], [-4.768, 3.097, 14.059], [-5.662, -0.516, 14.059], [-6.556, -4.129, 14.059], [-2.98, -3.097, 14.059], [-7.45, 5.678, 14.059], [-8.344, 2.065, 14.059], [-9.238, -1.548, 14.059], [-1.192, 4.129, 14.059], [-7.45, -7.742, 14.059], [-11.92, 1.032, 14.059], [0.0, 0.0, 13.261], [-1.788, 6.194, 13.261], [-2.682, 2.581, 13.261], [-3.576, -1.032, 13.261], [-4.47, -4.645, 13.261], [-4.47, 8.774, 13.261], [-5.364, 5.161, 13.261], [-6.258, 1.548, 13.261], [-7.152, -2.065, 13.261], [-8.046, -5.678, 13.261], [-8.94, 4.129, 13.261], [-9.834, 0.516, 13.261], [-8.344, 2.065, 11.729], [-6.556, -4.129, 11.729], [-11.026, 4.645, 11.729], [-2.98, 10.323, 11.729], [-3.874, 6.71, 11.729], [-9.238, -1.548, 11.729], [-1.192, 4.129, 11.729], [-2.086, 0.516, 11.729], [-2.98, -3.097, 11.729], [-7.45, 5.678, 11.729], [-4.768, 3.097, 11.729], [-5.662, -0.516, 11.729], [0.0, 0.0, 10.935], [-1.788, 6.194, 10.935], [-2.682, 2.581, 10.935], [-3.576, -1.032, 10.935], [-4.47, -4.645, 10.935], [-4.47, 8.774, 10.935], [-5.364, 5.161, 10.935], [-6.258, 1.548, 10.935], [-7.152, -2.065, 10.935], [-8.046, -5.678, 10.935], [-8.94, 4.129, 10.935], [-9.834, 0.516, 10.935], [-10.43, 2.581, 10.098], [-8.642, -3.613, 10.098], [-0.596, 2.065, 10.098], [-1.49, -1.548, 10.098], [-5.96, 7.226, 10.098], [-2.384, 8.258, 10.098], [-3.278, 4.645, 10.098], [-4.172, 1.032, 10.098], [-5.066, -2.581, 10.098], [-5.96, -6.194, 10.098], [-6.854, 3.613, 10.098], [-7.748, 0.0, 10.098], [-6.258, 1.548, 8.556], [-8.046, 7.742, 8.556], [-8.94, 4.129, 8.556], [-9.834, 0.516, 8.556], [-1.788, 6.194, 8.556], [-7.152, -2.065, 8.556], [-8.046, -5.678, 8.556], [-3.576, 12.387, 8.556], [-4.47, 8.774, 8.556], [-5.364, 5.161, 8.556], [-2.682, 2.581, 8.556], [-3.576, -1.032, 8.556], [-10.43, 2.581, 7.794], [-8.642, -3.613, 7.794], [-0.596, 2.065, 7.794], [-1.49, -1.548, 7.794], [-5.96, 7.226, 7.794], [-2.384, 8.258, 7.794], [-3.278, 4.645, 7.794], [-4.172, 1.032, 7.794], [-5.066, -2.581, 7.794], [-5.96, -6.194, 7.794], [-6.854, 3.613, 7.794], [-7.748, 0.0, 7.794], [-8.344, 2.065, 7.0], [-6.556, -4.129, 7.0], [-11.026, 4.645, 7.0], [-2.98, 10.323, 7.0], [-3.874, 6.71, 7.0], [-9.238, -1.548, 7.0], [-1.192, 4.129, 7.0], [-2.086, 0.516, 7.0], [-2.98, -3.097, 7.0], [-7.45, 5.678, 7.0], [-4.768, 3.097, 7.0], [-5.662, -0.516, 7.0]]}, "structure_after_dft": {"cell_A": [[-3.576, 12.387, 0.0], [-8.94, -9.291, 0.0], [0.0, 0.0, 32.933]], "symbols": ["Ga", "Ga", "S", "S", "Ga", "Ga", "S", "S", "Ga", "Ga", "S", "S", "Ga", "Ga", "S", "S", "Ga", "Ga", "S", "S", "Ga", "Ga", "S", "S", "Ga", "Ga", "S", "S", "Ga", "Ga", "S", "S", "Ga", "Ga", "S", "S", "Ga", "Ga", "S", "S", "Ga", "Ga", "S", "S", "Ga", "Ga", "S", "S", "Ga", "Ga", "S", "S", "Si", "Si", "Si", "Si", "Si", "Si", "Si", "Si", "Si", "Si", "Si", "Si", "Ni", "Ni", "Ni", "Ni", "Ni", "Ni", "Ni", "Ni", "Ni", "Ni", "Ni", "Ni", "Si", "Si", "Si", "Si", "Si", "Si", "Si", "Si", "Si", "Si", "Si", "Si", "Si", "Si", "Si", "Si", "Si", "Si", "Si", "Si", "Si", "Si", "Si", "Si", "Ni", "Ni", "Ni", "Ni", "Ni", "Ni", "Ni", "Ni", "Ni", "Ni", "Ni", "Ni", "Si", "Si", "Si", "Si", "Si", "Si", "Si", "Si", "Si", "Si", "Si", "Si", "Si", "Si", "Si", "Si", "Si", "Si", "Si", "Si", "Si", "Si", "Si", "Si", "Ni", "Ni", "Ni", "Ni", "Ni", "Ni", "Ni", "Ni", "Ni", "Ni", "Ni", "Ni", "Si", "Si", "Si", "Si", "Si", "Si", "Si", "Si", "Si", "Si", "Si", "Si", "Si", "Si", "Si", "Si", "Si", "Si", "Si", "Si", "Si", "Si", "Si", "Si", "Ni", "Ni", "Ni", "Ni", "Ni", "Ni", "Ni", "Ni", "Ni", "Ni", "Ni", "Ni", "Si", "Si", "Si", "Si", "Si", "Si", "Si", "Si", "Si", "Si", "Si", "Si"], "positions_A": [[-18.188, -4.582, 24.731], [-18.189, -4.581, 22.296], [-18.191, -2.516, 25.805], [-18.183, -2.517, 21.22], [-19.978, -1.49, 24.722], [-19.98, -1.497, 22.285], [-19.975, 0.578, 25.789], [-19.972, 0.574, 21.213], [-21.764, 1.61, 24.718], [-21.764, 1.611, 22.282], [-21.765, 3.676, 25.789], [-21.761, 3.681, 21.21], [-16.398, -1.488, 24.733], [-16.396, -1.488, 22.299], [-16.391, 0.583, 25.794], [-16.388, 0.566, 21.198], [-18.181, 1.604, 24.716], [-18.172, 1.603, 22.278], [-18.183, 3.67, 25.787], [-18.19, 3.664, 21.195], [-19.972, 4.706, 24.722], [-19.966, 4.71, 22.285], [-19.977, 6.767, 25.805], [-19.978, 6.776, 21.218], [-14.608, 1.612, 24.704], [-14.605, 1.617, 22.262], [-14.611, 3.675, 25.779], [-14.612, 3.674, 21.168], [-16.4, 4.703, 24.704], [-16.396, 4.7, 22.263], [-16.399, 6.762, 25.794], [-16.415, 6.767, 21.195], [-18.189, 7.803, 24.733], [-18.188, 7.801, 22.298], [-18.183, 9.87, 25.807], [-18.188, 9.865, 21.222], [-11.034, 1.618, 24.713], [-11.037, 1.629, 22.275], [-11.045, 3.68, 25.791], [-11.031, 3.691, 21.192], [-12.827, 4.709, 24.701], [-12.832, 4.707, 22.259], [-12.831, 6.769, 25.786], [-12.833, 6.779, 21.193], [-14.62, 7.801, 24.715], [-14.626, 7.794, 22.277], [-14.612, 9.867, 25.79], [-14.618, 9.867, 21.212], [-16.401, 10.905, 24.723], [-16.406, 10.909, 22.287], [-16.397, 12.973, 25.788], [-16.388, 12.968, 21.194], [-0.003, -0.007, 17.953], [-1.781, 6.193, 17.937], [-2.673, 2.583, 17.952], [-3.581, -1.025, 17.952], [-4.472, -4.64, 17.954], [-4.474, 8.773, 17.946], [-5.358, 5.162, 17.955], [-6.258, 1.553, 17.944], [-7.153, -2.059, 17.936], [-8.041, -5.68, 17.946], [-8.942, 4.124, 17.953], [-9.837, 0.511, 17.936], [-4.17, 1.039, 17.202], [-5.961, 7.229, 17.194], [-6.85, 3.612, 17.195], [-7.749, -0.0, 17.204], [-8.639, -3.612, 17.204], [-5.074, -2.574, 17.2], [-5.961, -6.197, 17.195], [-10.431, 2.57, 17.2], [-11.322, -1.033, 17.204], [-3.268, 4.65, 17.2], [-9.531, -7.23, 17.202], [-1.496, -1.549, 17.202], [-2.086, 0.517, 16.475], [-3.877, 6.71, 16.475], [-4.762, 3.104, 16.477], [-5.66, -0.508, 16.472], [-6.553, -4.133, 16.474], [-2.988, -3.095, 16.477], [-7.449, 5.677, 16.481], [-8.342, 2.068, 16.474], [-9.238, -1.549, 16.468], [-1.185, 4.124, 16.473], [-7.446, -7.75, 16.476], [-11.928, 1.03, 16.472], [-10.43, 2.581, 14.92], [-8.642, -3.613, 14.92], [-0.596, 2.065, 14.92], [-1.49, -1.548, 14.92], [-5.96, 7.226, 14.92], [-2.384, 8.258, 14.92], [-3.278, 4.645, 14.92], [-4.172, 1.032, 14.92], [-5.066, -2.581, 14.92], [-5.96, -6.194, 14.92], [-6.854, 3.613, 14.92], [-7.748, 0.0, 14.92], [-2.086, 0.516, 14.101], [-3.874, 6.71, 14.101], [-4.768, 3.097, 14.101], [-5.662, -0.516, 14.101], [-6.556, -4.129, 14.101], [-2.98, -3.097, 14.101], [-7.45, 5.678, 14.101], [-8.344, 2.065, 14.101], [-9.238, -1.548, 14.101], [-1.192, 4.129, 14.101], [-7.45, -7.742, 14.101], [-11.92, 1.032, 14.101], [0.0, 0.0, 13.305], [-1.788, 6.194, 13.305], [-2.682, 2.581, 13.305], [-3.576, -1.032, 13.305], [-4.47, -4.645, 13.305], [-4.47, 8.774, 13.305], [-5.364, 5.161, 13.305], [-6.258, 1.548, 13.305], [-7.152, -2.065, 13.305], [-8.046, -5.678, 13.305], [-8.94, 4.129, 13.305], [-9.834, 0.516, 13.305], [-8.344, 2.065, 11.776], [-6.556, -4.129, 11.776], [-11.026, 4.645, 11.776], [-2.98, 10.323, 11.776], [-3.874, 6.71, 11.776], [-9.238, -1.548, 11.776], [-1.192, 4.129, 11.776], [-2.086, 0.516, 11.776], [-2.98, -3.097, 11.776], [-7.45, 5.678, 11.776], [-4.768, 3.097, 11.776], [-5.662, -0.516, 11.776], [0.0, 0.0, 10.975], [-1.788, 6.194, 10.975], [-2.682, 2.581, 10.975], [-3.576, -1.032, 10.975], [-4.47, -4.645, 10.975], [-4.47, 8.774, 10.975], [-5.364, 5.161, 10.975], [-6.258, 1.548, 10.975], [-7.152, -2.065, 10.975], [-8.046, -5.678, 10.975], [-8.94, 4.129, 10.975], [-9.834, 0.516, 10.975], [-10.43, 2.581, 10.163], [-8.642, -3.613, 10.163], [-0.596, 2.065, 10.163], [-1.49, -1.548, 10.163], [-5.96, 7.226, 10.163], [-2.384, 8.258, 10.163], [-3.278, 4.645, 10.163], [-4.172, 1.032, 10.163], [-5.066, -2.581, 10.163], [-5.96, -6.194, 10.163], [-6.854, 3.613, 10.163], [-7.748, 0.0, 10.163], [-6.258, 1.548, 8.608], [-8.046, 7.742, 8.608], [-8.94, 4.129, 8.608], [-9.834, 0.516, 8.608], [-1.788, 6.194, 8.608], [-7.152, -2.065, 8.608], [-8.046, -5.678, 8.608], [-3.576, 12.387, 8.608], [-4.47, 8.774, 8.608], [-5.364, 5.161, 8.608], [-2.682, 2.581, 8.608], [-3.576, -1.032, 8.608], [-10.43, 2.581, 7.877], [-8.642, -3.613, 7.877], [-0.596, 2.065, 7.877], [-1.49, -1.548, 7.877], [-5.96, 7.226, 7.877], [-2.384, 8.258, 7.877], [-3.278, 4.645, 7.877], [-4.172, 1.032, 7.877], [-5.066, -2.581, 7.877], [-5.96, -6.194, 7.877], [-6.854, 3.613, 7.877], [-7.748, 0.0, 7.877], [-8.344, 2.065, 7.142], [-6.556, -4.129, 7.142], [-11.026, 4.645, 7.142], [-2.98, 10.323, 7.142], [-3.874, 6.71, 7.142], [-9.238, -1.548, 7.142], [-1.192, 4.129, 7.142], [-2.086, 0.516, 7.142], [-2.98, -3.097, 7.142], [-7.45, 5.678, 7.142], [-4.768, 3.097, 7.142], [-5.662, -0.516, 7.142]]}}], "run_times": ["starting structure from the learned potential PET-MAD, 2 runs (160 to 196 atoms): 59 to 69 s each on 16 vCPUs (AMD EPYC).", "r²SCAN+rVV10 relaxation in our DFT code, 2 runs (160 to 196 atoms): 1,185 to 1,503 s each on 60 vCPUs (Intel Xeon).", "r²SCAN+rVV10 single point in our DFT code, 2 runs (160 to 196 atoms): 444 to 544 s each on 60 vCPUs (AMD EPYC, Intel Xeon).", "r²SCAN+rVV10 single points on the whole and its two parts in our DFT code, 2 runs (160 to 196 atoms): 282 to 580 s each on 60 vCPUs (Intel Xeon)."]}